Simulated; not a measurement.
{"formula": "La5Ge3", "space_group": "P6_3/mcm", "property": "relaxed structure and ground state", "method": {"name": "r²SCAN", "program": "VASP 6.6.1", "in_general": "The crystal is relaxed with density functional theory in VASP, a plane-wave PAW code, using r²SCAN, a meta-GGA functional, with spin. DFT starts from a learned potential's guess (PET-MAD or PET-OMat) where that lies near the starting structure, and from the starting structure too where the guess goes far. A few collinear magnetic orders are tried wherever a moment survives, and the relaxation keeps the starting symmetry unless such an order lowers it. All this is at 0 K, for perfectly ordered crystals, without zero-point energy, spin–orbit coupling, a Hubbard U or long-range dispersion forces. VASP gives the energies, forces and stresses, and our own optimiser moves the atoms and the cell, with the stress corrected for the finite cutoff."}, "values": {"volume_Å3_per_atom": 30.71, "density_g_per_cm3": 6.17, "formation_energy_eV_per_atom": -0.817, "cohesive_energy_eV_per_atom": 4.73, "band_gap_eV": 0.0, "magnetic_order": "ferromagnetic", "net_spin_moment_μB_per_formula_unit": 1.33, "largest_atomic_spin_moment_μB": 0.15}, "structure": {"cell": {"a": 9.019, "c": 6.975}, "sites": [["La", "4d", "1/3", "2/3", 0], ["La", "6g", 0.2486, 0, 0.25], ["Ge", "6g", 0.6081, 0, 0.25]], "relaxed_in": "r²SCAN", "starting_structure": "a calculated one from the Materials Project", "before_relaxation": {"space_group": "P6_3/mcm", "cell": {"a": 9.016, "c": 6.963}, "sites": [["La", "4d", "1/3", "2/3", 0], ["La", "6g", 0.2494, 0, 0.25], ["Ge", "6g", 0.6082, 0, 0.25]]}}, "notes_on_the_results": {"notes": ["Relaxed La₅Ge₃: space group P6_3/mcm, 16 atoms in the primitive cell, 30.71 Å³ per atom, 6.17 g/cm³", "Neighbours: La1 has 6 Ge at 3.28 Å and 8 La (2 at 3.49 and 6 at 3.87 Å). La2 has 5 Ge (2 at 3.10, 1 at 3.24 and 2 at 3.72 Å) and 6 La (4 at 3.87 and 2 at 3.88 Å). Ge has 9 La (7 at 3.10 to 3.28 and 2 at 3.72 Å). The shortest Ge–Ge distance is 4.00 Å.", "Formation energy: −0.817 eV per atom, from double hcp La (space group P6_3/mmc) and Ge (space group Fd-3m).", "Cohesive energy: 4.73 eV per atom, from free atoms. The elements' own are La 3.93, Ge 3.87. These all leave out spin–orbit coupling, which usually lowers a free atom's energy more than a bound one's, and so would probably lower the crystal's cohesive energy by up to about 0.09 eV per atom.", "Magnetism: undecided, since no order with opposed spins was tried. The results here are for parallel spins, which make it ferromagnetic, with a net moment of 1.33 μB per formula unit (μ₀M = 0.063 T). The moments within atomic spheres, whose radii are about 0.4 of each atom's shortest bond and so grow with it, are La1 0.15, La2 0.09 μB. DFT often gives a metal weak moments that the real one lacks, so these may not be real.", "This is the lowest state found from two collinear starts. On the structure relaxed from parallel spins, rougher runs with fewer k-points give the states these energies in meV per La: parallel, 0; no moments, +5.3. With each relaxed and with the full k-points, the best other state lies 4.5 meV per La higher.", "Band gap (r²SCAN): none, so it is a metal. The density of states at the Fermi level, averaged over about 0.1 eV, is 0.66 per eV per atom. Its spin polarisation is 27%, in favour of the majority spin."]}, "run_times": {"this_calculation": ["VASP, r²SCAN single point, 4 runs (16 atoms, light settings): from 15 min (80 k-points) to 61 min (80 k-points, spin-polarised) on 4 vCPUs (AMD EPYC), summing to 2.2 h.", "VASP, r²SCAN single point, 2 runs (16 atoms, 150 k-points): 9.6 min and 96 min (spin-polarised) on 16 vCPUs (AMD EPYC).", "The learned potential PET-OMat, finite-difference Hessian to precondition DFT's relaxation, 2 runs (16 atoms): 8 to 11 s each on 4 vCPUs (AMD EPYC).", "VASP, r²SCAN relaxation, 2 runs (16 atoms, 80 k-points): 39 min (5 steps) and 2.3 h (spin-polarised, 12 steps) on 16 vCPUs (AMD EPYC).", "VASP, r²SCAN single point with band energies (16 atoms, 150 k-points, bands at 35 k-points, spin-polarised): 1.8 h on 16 vCPUs (AMD EPYC).", "Together these used 112 vCPU-hours."]}}